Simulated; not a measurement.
{"formula": "Al5Si", "space_group": "Cmmm", "property": "electric field gradients and quadrupole couplings", "method": {"name": "r²SCAN", "program": "dft", "known_error": "In our tests on 74 crystals, 83 quadrupole couplings of various elements lay typically 10% from the measured ones, and within 25% four times in five, though small ones can be far off."}, "notes": ["The gradients are for atoms at rest. Vzz is the tensor's principal value of largest size. A coupling is the size of eQVzz/h, for the isotope's tabulated quadrupole moment Q (Stone, IAEA, INDC(NDS)-0833, 2021). A site's number counts its element's sites in the structure's order."], "caution": "Some of these results are doubtful; see the notes after them.", "values": {"sites": {"Al1": {"Vzz_1e21_V_per_m2": -1.03, "asymmetry": 0.05, "Vzz_axis": "along b", "isotope": "27Al", "quadrupole_coupling_size_MHz": 3.64, "highest_NQR_line_MHz": 1.09}, "Al2": {"Vzz_1e21_V_per_m2": -0.42, "asymmetry": 0.1, "Vzz_axis": "along a", "isotope": "27Al", "quadrupole_coupling_size_MHz": 1.49, "highest_NQR_line_MHz": 0.447}, "Al3": {"Vzz_1e21_V_per_m2": -0.28, "asymmetry": 0.77, "Vzz_axis": "along c", "isotope": "27Al", "quadrupole_coupling_size_MHz": 1.0, "highest_NQR_line_MHz": 0.275}, "Si": {"Vzz_1e21_V_per_m2": null}}}, "structure": {"cell": {"a": 3.966, "b": 11.783, "c": 3.981}, "sites": [["Al", "2a", 0, 0, 0], ["Al", "4i", 0, 0.3343, 0], ["Al", "4j", 0, 0.1661, 0.5], ["Si", "2c", 0.5, 0, 0.5]], "relaxed_in": "r²SCAN", "starting_structure": "a calculated one from the Alexandria database"}, "ground_state": {"method": "r²SCAN", "program": "dft", "energy_above_hull_meV_per_atom": 96, "magnetic_order": "none"}, "notes_on_the_results": {"notes": ["In 10²¹ V/m², Vzz comes out as −0.11 (asymmetry 0.26) at Si. That isn't given as a value, since it changes much with the k-points.", "At Al1, a coarser mesh of k-points changes the gradient by 5%.", "At Al2, a coarser mesh of k-points changes the gradient by 14%.", "At Al3, a coarser mesh of k-points changes the gradient by 15%.", "By Löwdin's projections, Al1's p orbital along the axis of Vzz holds 0.71 electrons, and the two across it 0.65 each on average; Al2's p orbital along the axis of Vzz holds 0.69 electrons, and the two across it 0.66 each on average; Al3's p orbital along the axis of Vzz holds 0.69 electrons, and the two across it 0.68 each on average. These counts move charge from anions to cations, so they compare only between sites with like neighbours, and to about 0.03 electron. In our tests an imbalance of under 0.2 electron followed the gradient poorly."]}, "run_times": {"this_property": ["r²SCAN single point with electric field gradients (6 atoms, 4,200 k-points): 6 s on 16 vCPUs (AMD EPYC).", "r²SCAN single point with electric field gradients (6 atoms, 2,112 k-points): 10 s on 4 vCPUs (AMD EPYC).", "r²SCAN single point (6 atoms, 972 k-points): 7 s on 4 vCPUs (AMD EPYC).", "Together these used 2.7 vCPU-minutes."]}}